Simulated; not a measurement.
{"formula": "V6PdSn", "space_group": "Pm-3", "property": "magnetic ground state among collinear orders", "method": {"name": "r²SCAN", "program": "dft", "known_error": "On metals of V to Ni other than oxides and halides in our tests, it told rightly whether a magnet has a net moment or is an antiferromagnet in 82 of 96, made strong magnets' net moments 14% too large on average, and gave moments to 13 of 22 that have no magnetic order. Its competing phases and elements may have used any of our builds. Put on one zero, their energies agreed within 0.13 meV per atom in nine of ten, but about one magnetic run in fifty ended in another state."}, "notes": ["The moments are spins alone, and a site's is that within a sphere whose radius is about 0.4 of its atom's shortest bond.", "The values with spin–orbit coupling rest on a further run, with no atom moved and the spins started along c. All the others leave it out.", "Plain r²SCAN's moments in the antiferromagnetic metals that we tested were about right where the measured ones are large, but 1 to 2 μB too high where those are about 2 μB or less. Plain r²SCAN also gives moments, small or large, to many metals that have no magnetic order."], "caution": "Some of these results are doubtful; see the notes after them.", "values": {"magnetic_order": "antiferromagnetic", "kind_of_order_is_decided_in_this_method": true, "net_moment_μB_per_formula_unit": 0.0, "site_moments_μB": {"V": [1.11, -1.11]}, "with_spin_orbit": {"sizes_of_spin_moments_μB": {"V": 1.1}}, "without_it_on_the_same_k_points": {"sizes_of_spin_moments_μB": {"V": 1.11}}, "list_of_orders": [{"order": "the ground state's order (spins opposed in all of the V–V pairs at 2.34 Å, all at 2.53 Å and half at 2.98 Å)", "energy_meV_per_magnetic_atom": -11.8}, {"order": "spins opposed in 2/3 of the V–V pairs at 2.34 Å, 2/3 at 2.53 Å and half at 2.98 Å (0.4 to 0.9 μB on V)", "energy_meV_per_magnetic_atom": -4.6}, {"order": "spins opposed in 1/3 of the V–V pairs at 2.34 Å, 1/3 at 2.53 Å and 1/3 at 2.98 Å (0.4 to 0.9 μB on V and 0.1 μB on Pd)", "energy_meV_per_magnetic_atom": -1.0}, {"order": "parallel spins (0.4 μB on V and 0.2 μB on Pd)", "energy_meV_per_magnetic_atom": 0}]}, "structure": {"cell": {"a": 4.907}, "sites": [["V", "6f", 0.2428, 0, 0.5], ["Pd", "1a", 0, 0, 0], ["Sn", "1b", 0.5, 0.5, 0.5]], "relaxed_in": "r²SCAN", "starting_structure": "a calculated one from the Open Quantum Materials Database"}, "ground_state": {"method": "r²SCAN", "program": "dft", "energy_above_hull_meV_per_atom": 57}, "notes_on_the_results": {"notes": ["By their coarse meshes of k-points, the list's energies can be several meV off.", "Spins are opposed in all of the V–V pairs at 2.38 Å and in all at 2.52 Å. The spins form alternating (111) layers, 1.5 Å apart.", "This is the lowest state found from 15 collinear starts. The list's distances and energies, per V, are from rougher runs with fewer k-points, on the structure relaxed from parallel spins. With the two compared states relaxed and with the full k-points, this state lies 22 meV per V below parallel spins. The list leaves out further states, from +3.0 up.", "In its magnetic order, a distortion strains the crystal by up to 1.3% and shifts atoms by up to 0.03 Å, which is averaged out in the structure that is given."]}}